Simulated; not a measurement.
{"formula": "MgNi3F8", "space_group": "R-3m", "property": "lattice thermal conductivity", "of": {"temperature_K": 600}, "method": {"name": "the phonons' Boltzmann equation with three-phonon, four-phonon and isotope scattering but none by spins, and wave-like tunnelling between branches, on forces from r²SCAN+U+rVV10", "program": "The DFT code, phono3py 4.13 and FourPhonon 1.3, with our own scripts for the force constants", "known_error": "In our test of r²SCAN+rVV10 near 300 K on 14 crystals of layers or chains, and none of molecules, it was typically a factor of 1.4 from the measured value, and mostly too high. None of those was a metal or a magnet, or held hydrogen."}, "notes": ["The crystal is taken as perfectly ordered, and any mixing of its elements on one kind of site, as in a solid solution, would usually lower the conductivity, and greatly if their masses differ widely.", "The conductivity is a mean over directions, for the perfect lattice as it is at 0 K, whether or not that survives to this temperature.", "The force constants were fitted to the forces in 90 randomly displaced supercells, with Born charges found by perturbation theory with PBEsol+U, on the crystal as relaxed in that, with a U of 6.2 eV on Ni.", "Across weak bonds the value is the least sure: in three layered crystals, other random supercells moved it by 11 to 24%, and the ratio of the best direction to the worst by up to 37%.", "The forces are those of the ferromagnetic state that was calculated, at 0 K. Heat that the spins carry is left out, and so is their scattering of phonons. That scattering would lower the lattice's part, above all where the spins are disordered. In our test at 300 K, MnF₂, MnO and MnTe, and NiO and Fe₂O₃ with a U, came out at 0.7 to 1.4 times their measured conductivities, but Cr₂O₃ at 3.4 times.", "The strongest bonds set the cubic forces' share, which says little of a loosely held atom.", "The carriers' medians are weighted by the heat that each mode carries, and that of the free path needn't be the product of the other two. These medians follow whichever modes still carry the heat, so more scattering can raise them.", "The carriers' speed along a direction is only its part that way, and the figures that name no direction are of the mean.", "Branches are counted from the lowest at each wavevector.", "The phonons' mesh has 441 wavevectors, and a listed mode's share of the heat is that of all its equivalent wavevectors together. The modes nearest Γ also stand for the longer waves that the mesh misses, so their shares, and those of the lowest frequencies, depend on the mesh. The four-phonon rates are sampled at random, so the lifetime and share of a mode that is scattered mostly that way can be far off.", "Tunnelling between branches is in the conductivity, and is left out of the shares of the heat and of the medians.", "An element's sites are numbered in the order in which the structure lists them.", "The heat capacity and the diffusivity too are the vibrations' alone.", "Wavevectors q are in the reciprocal axes of the conventional cell.", "The remaining notes are on the crystal's structure and ground state.", "In our tests on five chlorides and bromides, the gap in r²SCAN with a U was up to 1.5 eV too narrow. We have tested no fluoride, whose gap may be several eV too narrow.", "r²SCAN+U+rVV10 can choose the wrong magnetic order, or give one to a crystal that really has none."], "caution": "The crystal's structure or ground state is in some doubt; see the notes after the results.", "structure": {"cell": {"a": 6.156, "c": 12.263}, "sites": [["Mg", "3a", 0, 0, 0], ["Ni", "9e", 0.5, 0, 0], ["F", "6c", 0, 0, 0.2547], ["F", "18h", 0.1657, 0.8343, 0.0769]], "relaxed_in": "r²SCAN+U+rVV10 (U = 2.4 eV on Ni)", "starting_structure": "a calculated one from the Alexandria database"}, "values": {"conductivity_W_per_m_K": 6.1, "conductivity_by_axis_W_per_m_K": {"a": 8.2, "b": 8.2, "c": 1.8}, "isotopically_pure_conductivity_W_per_m_K": 6.1, "conductivity_in_100_nm_grains_W_per_m_K": 5.2, "conductivity_by_axis_within_one_100_nm_grain_W_per_m_K": {"a": 7.1, "b": 7.1, "c": 1.5}, "frequency_below_which_heat_is_carried_in_100_nm_grains_cm-1": {"50%": 99, "90%": 231}, "percent_of_heat_by_the_lowest_three_branches_in_100_nm_grains": 55, "lattice_thermal_diffusivity_mm2_per_s": 1.7, "isochoric_heat_capacity_MJ_per_m3_K": 3.52, "heat_carriers": {"median_free_path_nm": 8.9, "median_speed_km_per_s": 3.1, "median_lifetime_ps": 2.7, "percent_of_heat_capacity_that_carries_half_the_heat": 3.2}, "heat_carriers_along_the_best_direction": {"median_speed_km_per_s": 2.7, "median_lifetime_ps": 2.5, "percent_of_heat_capacity_that_carries_half_the_heat": 1.8}, "heat_carriers_along_the_worst_direction": {"median_speed_km_per_s": 1.2, "median_lifetime_ps": 4.2, "percent_of_heat_capacity_that_carries_half_the_heat": 0.86}, "frequency_below_which_heat_is_carried_cm-1": {"50%": 91, "90%": 209}, "percent_of_heat_by_frequency_cm-1": {"0 to 50": 15, "50 to 100": 41, "100 to 150": 21, "150 to 200": 11, "200 to 250": 3, "250 to 300": 3, "300 to 350": 3, "over 350": 2}, "percent_of_heat_by_branch": {"1": 12, "2": 22, "3": 26, "4": 8, "5": 2, "6": 8, "7 to 36": 22}, "modes_that_carry_the_most_heat": [{"branch": 3, "at": "q = (1/7, 0, 0)", "equivalent_wavevectors": 6, "frequency_cm-1": 57, "speed_km_per_s": 6.3, "lifetime_ps": 11, "percent_of_heat": 5.9}, {"branch": 2, "at": "q = (1/7, 0, 0)", "equivalent_wavevectors": 6, "frequency_cm-1": 33, "speed_km_per_s": 3.7, "lifetime_ps": 20, "percent_of_heat": 3.6}, {"branch": 3, "at": "q = (1/7, 0, 1/3)", "equivalent_wavevectors": 6, "frequency_cm-1": 64, "speed_km_per_s": 5.7, "lifetime_ps": 8.1, "percent_of_heat": 3.3}, {"branch": 3, "at": "q = (0, 1/7, 1/3)", "equivalent_wavevectors": 6, "frequency_cm-1": 61, "speed_km_per_s": 5.6, "lifetime_ps": 5.8, "percent_of_heat": 2.3}, {"branch": 2, "at": "q = (0, 1/7, 1/3)", "equivalent_wavevectors": 6, "frequency_cm-1": 41, "speed_km_per_s": 3.4, "lifetime_ps": 13, "percent_of_heat": 2.0}, {"branch": 2, "at": "q = (1/7, 1/7, 1/3)", "equivalent_wavevectors": 12, "frequency_cm-1": 61, "speed_km_per_s": 3.7, "lifetime_ps": 5.5, "percent_of_heat": 1.5}, {"branch": 3, "at": "q = (0, 0, 1/3)", "equivalent_wavevectors": 2, "frequency_cm-1": 28, "speed_km_per_s": 2.9, "lifetime_ps": 31, "percent_of_heat": 1.4}, {"branch": 2, "at": "q = (1/7, 0, 1/3)", "equivalent_wavevectors": 6, "frequency_cm-1": 37, "speed_km_per_s": 3.3, "lifetime_ps": 9.4, "percent_of_heat": 1.3}], "heat_capacity_weighted_anharmonic_linewidth_percent_of_frequency": 3.6, "cubic_forces_at_classical_thermal_displacements_percent_of_harmonic": 29, "four_phonon_percent_of_heat_carrying_phonons_scattering": 15, "tunnelling_percent_of_conductivity": 11}, "ground_state": {"method": "r²SCAN+U+rVV10", "program": "dft", "energy_above_hull_meV_per_atom": 106, "magnetic_order": "ferromagnetic", "kind_of_order_is_decided_in_this_method": false}, "notes_on_the_results": {"notes": ["The conductivity would be 20% higher without four-phonon scattering, and 5% lower in the relaxation-time approximation.", "Our own correction for the longest sound waves, which phono3py's mesh samples poorly, gives 9% of the conductivity.", "The grains' walls are taken to scatter every phonon. The conductivity in grains includes 0.69 W/(m K) of tunnelling, which was calculated again with the walls' scattering added to the modes' widths. The values by axis within one grain include tunnelling.", "Tunnelling isn't calculated again for the mean values without four-phonon scattering and with one isotope of each element, but is held at 0.69 W/(m K).", "By the fitted force constants, the lowest optical mode at Γ is 111 cm⁻¹, moving the atoms mostly along c, with 71% of its kinetic energy on Ni and 29% on F (23% on F2); and the lowest mode of the waves that double the cell, at q = (0, 0, 3/2), is 59 cm⁻¹, moving the atoms mostly perpendicular to c, with 53% of its kinetic energy on Ni and 41% on F (31% on F2 and 10% on F1). A mode can be low because its atoms are heavy, so these shares needn't show which atom is held most loosely.", "A separate calculation of its harmonic spectrum, by frozen waves, found no imaginary mode at its own wavevectors.", "The remaining notes are on the crystal's structure and ground state.", "The magnetic order is undecided, since the lowest states are too close to rank with confidence.", "The gap depends on the order: in r²SCAN+U+rVV10 and on the same k-points, another state, with opposed spins and no net moment, has a gap that is 0.16 eV wider."]}, "run_times": {"this_property": ["Drawing of randomly displaced supercells: 1 s on 4 vCPUs (Intel Xeon).", "r²SCAN+U+rVV10 single point, 92 runs (spin-polarised): from 6 s (36 atoms, 2×2×2 k-mesh) to 61 s (60 atoms, 16 k-points) on 16 vCPUs, summing to 26 min.", "r²SCAN+U+rVV10 single point, 2 runs (36 atoms, 6 k-points, spin-polarised): 20 to 21 s each on 4 vCPUs (Intel Xeon).", "PBEsol+U single point (12 atoms, 80 k-points, spin-polarised): 5 s on 4 vCPUs (Intel Xeon).", "PBEsol+U relaxation, 2 runs (12 atoms, spin-polarised): 8 s (4×4×4 k-mesh, 2 steps) and 16 s (80 k-points, 10 steps) on 4 vCPUs (Intel Xeon).", "PBEsol+U relaxation (12 atoms, 7×7×7 k-mesh, spin-polarised, 2 steps): 7 s on 16 vCPUs (Intel Xeon).", "PBEsol+U single point with band energies (12 atoms, 7×7×7 k-mesh, bands at 61 k-points, spin-polarised): 10 s on 16 vCPUs (Intel Xeon).", "PBEsol+U single point with band energies, 2 runs (12 atoms, 7×7×7 k-mesh, spin-polarised): 16 s (bands at 19 k-points) and 17 s (bands at 15 k-points) on 4 vCPUs (Intel Xeon).", "PBEsol+U DFPT permittivity and Born charges with their ground state (12 atoms, 4×4×4 k-mesh, further k-points of its own for the field's response, spin-polarised): 20 s on 16 vCPUs (Intel Xeon).", "phono3py and FourPhonon, phonon Boltzmann transport with three-phonon scattering and randomly sampled four-phonon processes, after a fit of force constants to given forces (12 atoms, 441 three-phonon q-points): 2.9 min on 16 vCPUs (Intel Xeon).", "Together these used 8.0 vCPU-hours."]}}